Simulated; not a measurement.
{"material": "amorphous Si₅₄Al₄₆ oxynitride with 45% N", "family": "silicate glasses and oxynitrides", "design": {"base": "Si", "second": "Al", "second_percent": 46, "third": null, "third_percent": 0, "fourth": null, "fourth_percent": 0, "nitrogen": 45}, "nominal_atomic_percent": {"Al": 18.81, "N": 26.59, "O": 32.5, "Si": 22.09}, "method": "The learned potential PET-MAD-S 1.6 cooled 6 melts of about 99 atoms (starting temperature 3600 to 4200 K) at 79 to 92 K/ps, with its pressure corrected to DFT's, to 45% of their starting temperature, and then to 300 K in a few ps. r²SCAN+rVV10 then relaxed each glass's atoms and volume at 0 K. Springs kept the hot anions from pairing. So fast a quench leaves more disorder than a real glass has, and the composition may really crystallise or unmix. VASP then calculated the cells in r²SCAN+rVV10 at one k-point, without spin. A cell counts as relaxed if no force is over 0.15 eV/Å. A learned potential proposes how the ions follow a strain or a field, and directions in which it slides are pinned. That can leave one cell's modulus a fifth too high. The moduli are Voigt's averages, an upper bound. Neighbours are counted within 1.32 times the cation's usual distance to its three nearest anions, and their means are over the cations. The mean bond length averages each kind of bond's median. The formation energy is from the elements' crystals and molecules, whose runs had their own cutoff and k-meshes, with no correction. The electrons' responses are plain r²SCAN's. The spectrum is of independent electrons on a finer mesh, with the empty bands raised by HSE06's shift. Tauc's line is fitted where α is 30,000 to 200,000 per cm, and no gap is given where it ends well below the cells' lowest transitions. The index is at 633 nm, from ε∞ in a finite field, with that spectrum's dispersion.", "check_against_measurements": {"summary": "Against measurements on dense films and bulk glasses of oxides and oxynitrides, this method's mean error, and its root-mean-square error in a change, were: density 1% low and 5% (45 cases); Young's modulus 18% low and 21% (29 cases); index 1% high and 3% (34 cases); dielectric constant κ 3% low and 37% (76 cases); Tauc gap 13% low and 23% (31 cases, and 1 with no value). Over amorphous materials of all sorts, they were 1% high and 2% for 50 bond lengths, and 1% high and 13% for 53 coordination numbers. No formation energy or thermal conductivity was compared.", "properties": {"density": {"bar": "met", "least_change_taken_as_resolved": "12%"}, "Young's modulus": {"bar": "missed, with an error in a change of 21% (23% among films), against a bar of 11% and 64% for predicting no change", "least_change_taken_as_resolved": "26%"}, "refractive index": {"bar": "missed, with an error in a change of 4.1% among films, against a bar of 3.5% and 19% for predicting no change", "least_change_taken_as_resolved": "7%"}, "dielectric constant κ": {"bar": "missed, with an error in a change of 37% (45% among films), against a bar of 15% and 90% for predicting no change", "least_change_taken_as_resolved": "45%"}, "Tauc gap": {"bar": "missed, with an error in a change of 23%, against a bar of 9% and 39% for predicting no change", "least_change_taken_as_resolved": "26%"}, "mean bond length": {"bar": "missed, with an error in a change of 2.7% among films, against a bar of 2% and 22% for predicting no change", "least_change_taken_as_resolved": "4%"}, "mean coordination number": {"bar": "missed, with an error in a change of 13% (15% among films), against a bar of 10% and 69% for predicting no change", "least_change_taken_as_resolved": "17%"}}}, "density_g_per_cm3": {"mean": 2.95, "standard_error": 0.037, "cells": 6}, "youngs_modulus_gpa": {"mean": 170.236, "standard_error": 5.386, "cells": 6}, "refractive_index": {"mean": 1.816, "standard_error": 0.013, "cells": 4}, "static_dielectric_constant": {"mean": 8.723, "standard_error": 0.511, "cells": 4}, "tauc_gap_ev": {"mean": 5.003, "standard_error": 0.071, "cells": 4}, "mean_coordination": {"mean": 4.115, "standard_error": 0.018, "cells": 6}, "mean_bond_length_angstrom": {"mean": 1.762, "standard_error": 0.005, "cells": 6}, "formation_energy_ev_per_atom": {"mean": -2.15, "standard_error": 0.017, "cells": 6}, "reuss_lower_bound_on_youngs_modulus_gpa": 163.087, "neighbours": {"Al": {"N": {"number": 2.018, "median_distance_angstrom": 1.88}, "O": {"number": 2.205, "median_distance_angstrom": 1.818}}, "N": {"Al": {"number": 1.43, "median_distance_angstrom": 1.88}, "Si": {"number": 1.835, "median_distance_angstrom": 1.723}}, "O": {"Al": {"number": 1.28, "median_distance_angstrom": 1.818}, "Si": {"number": 1.228, "median_distance_angstrom": 1.64}}, "Si": {"N": {"number": 2.214, "median_distance_angstrom": 1.723}, "O": {"number": 1.809, "median_distance_angstrom": 1.64}}}, "spectrum": {"note": "Near and below the gap it includes the defect states that so fast a quench leaves.", "photon_energy_ev": [4.0, 4.5, 5.0, 5.5, 6.0, 6.5, 7.0, 7.5, 8.0], "epsilon_2": [0.002, 0.008, 0.031, 0.112, 0.307, 0.548, 0.867, 1.378, 1.753]}, "notes_on_the_results": {"remarks": ["HSE06's highest filled and lowest empty levels at Γ, which may be a defect's, lie 4.45, 4.63, 4.33, 4.12 eV apart in the cells. It puts the six levels on each side of the gap 0.92 eV further apart, on average, than r²SCAN does.", "Tauc's line is fitted to the cells' mean r²SCAN spectrum of independent electrons, raised by that much, where α is 30,000 to 200,000 cm⁻¹. α first reaches 10,000 cm⁻¹ at 5.20 eV and 100,000 cm⁻¹ at 6.70 eV.", "The cells' own indices are 1.819, 1.839, 1.779, 1.825, and those cells' mean density is 2.971 g/cm³."]}, "run_times": ["melt and quench on the learned potential PET-MAD-S 1.6 (with VASP's single points, to correct its pressure), 6 runs (98 to 100 atoms): 5,853 to 6,246 s each on 4 vCPUs (AMD EPYC).", "r²SCAN+rVV10 relaxation in VASP, 6 runs (98 to 100 atoms): 224 to 401 s each on 16 vCPUs (AMD EPYC, Intel Xeon).", "r²SCAN response to a field in VASP, 4 runs (98 to 100 atoms): 450 to 994 s each on 16 vCPUs (AMD EPYC, Intel Xeon).", "r²SCAN+rVV10 force constants in VASP, 4 runs (98 to 100 atoms): 346 to 1,353 s each on 16 vCPUs (AMD EPYC).", "r²SCAN+rVV10 elastic constants in VASP, 6 runs (98 to 100 atoms): 608 to 893 s each on 16 vCPUs (AMD EPYC, Intel Xeon).", "HSE06 levels in VASP, 4 runs (98 to 100 atoms): 66 to 132 s each on 16 vCPUs (AMD EPYC, Intel Xeon).", "r²SCAN optical spectrum in VASP, 4 runs (98 to 100 atoms): 368 to 443 s each on 16 vCPUs (AMD EPYC, Intel Xeon)."]}